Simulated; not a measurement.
{"material": "amorphous Hf₈₈Mg₁₂ oxide", "nominal_atomic_percent": {"Hf": 30.56, "Mg": 4.17, "O": 65.28}, "how_its_cells_were_made": "The learned potential PET-MAD-S 1.6 cooled 6 melts of about 99 atoms (starting temperature 4300 to 4500 K) at 96 to 890 K/ps, with its pressure corrected to DFT's, to 45% of their starting temperature, and then to 300 K in a few ps. VASP, in r²SCAN+rVV10 without spin, then relaxed each glass's atoms and volume at 0 K. Springs kept the hot anions from pairing. So fast a quench leaves more disorder than a real glass has, and the composition may really crystallise or unmix.", "cells": 6, "density": {"method": "The volume that VASP's r²SCAN+rVV10 gave after the learned potential's quench.", "known_error": "It was 4% from the measured density (root mean square) in 45 oxide glasses and dense films.", "g_per_cm3": 8.93}, "thermal_conductivity": {"method": "Calculated by the harmonic theory of Allen and Feldman, in r²SCAN+rVV10 without spin, by our plane-wave PAW DFT code. That relaxed each cell's atoms again at its volume, to 0.003 eV/Å, and found its force constants by perturbation theory, at 500 eV and Γ. They were interpolated to 4×4×4 wavevectors, with the long-ranged forces of the Born charges. A mode's diffusivity sums its couplings to the others by the heat flux, and we gave that sum's delta function a Gaussian's standard deviation of 1.1 to 1.2 meV, which is four spacings of the lower half of the modes. The modes have Bose–Einstein statistics, and the structure is frozen at every temperature. Anharmonicity, the long free paths of sound waves, any electrons' heat and a film's interfaces are left out.", "known_error": "It usually reads low, and it failed its check on films. For about 55 bulk oxide glasses at room temperature, it gave a median 0.8 of the measured value, and 0.65 to 1.1 for eight in ten. About a quarter of those were measured as diffusivities, which we multiplied by our own heat capacities. For 19 oxide and nitride films the median was 0.8 too, but that range was 0.5 to 1.6, and it predicted the changes between one laboratory's films no better than assuming none. In–Zn and In–Ga–Zn oxides read 0.45 to 0.75, and no oxide of Hf or Zr could be checked. Other temperatures are nearly unchecked, and the cold values can be much lower still, as Si₃N₄'s was at 100 K.", "numerical_tests": "In tests on three to fourteen oxide cells each, other k-points, a higher cutoff or HSE06 moved the value at 300 K by under 2%. Twice the atoms moved Al₂O₃'s by 2%, and SiO₂'s by −1 ± 8%. VASP's force constants, with our own sum, agreed within 3% in two cells.", "cautions": ["Some of these results are doubtful; see the notes after them."], "at_300_k_w_per_m_k": 0.829, "its_standard_error_over_the_cells": 0.01, "by_cell_at_300_k_w_per_m_k": {"1": 0.836, "2": 0.828, "3": 0.825, "4": 0.868, "5": 0.781, "6": 0.834}, "thermal_diffusivity_at_300_k_mm2_per_s": 0.324, "by_temperature_w_per_m_k": {"100 K": 0.401, "150 K": 0.557, "200 K": 0.677, "250 K": 0.765, "300 K": 0.829, "400 K": 0.908, "500 K": 0.952, "600 K": 0.978}, "notes_on_the_results": {"cautions": ["In cells 3 and 6, some interpolated modes away from Γ are imaginary, and are left out."]}}, "minimum_thermal_conductivity": {"method": "Cahill and Pohl's formula, for comparison, with the speeds of sound from Voigt's averages of VASP's r²SCAN+rVV10 elastic constants. For those a learned potential proposed how the ions follow a strain.", "known_error": "For about 75 oxides and nitrides, the value at 300 K was a median 1.0 times the measured one, and 0.7 to 1.6 for eight in ten. Such cells' Young's moduli average about a fifth under the measured ones, so the speeds are probably a tenth low.", "longitudinal_and_transverse_speeds_km_per_s": [4.82, 2.49], "at_300_k_w_per_m_k": 0.92, "at_high_temperature_w_per_m_k": 1.0}, "thermodynamics": {"method": "Our harmonic sums over the same r²SCAN+rVV10 modes of our DFT code, at constant volume.", "known_error": "They weren't checked against measurements. They leave out anharmonicity, expansion, the glass transition and the configurational entropy.", "heat_capacity_j_per_g_k": {"100 K": 0.119, "150 K": 0.178, "200 K": 0.225, "250 K": 0.26, "300 K": 0.286, "400 K": 0.319, "500 K": 0.338, "600 K": 0.349}, "vibrational_entropy_at_300_k_j_per_k_and_mole_of_atoms": 20.1, "zero_point_energy_mev_per_atom": 67.7}, "vibrations": {"method": "Our sums over the same harmonic r²SCAN+rVV10 modes and Allen–Feldman diffusivities of our DFT code, with the cells pooled. A participation ratio is 1 where all atoms share a mode's energy equally.", "known_error": "They weren't checked against measurements. In four cells of various glasses, VASP's wavenumbers agreed within about 5 cm⁻¹ (root mean square). So small a cell describes the lowest band poorly, and overstates a localised mode's participation ratio.", "columns": ["per cent of the modes", "their mean diffusivity in mm²/s", "per cent of the conductivity at 300 K", "their mean participation ratio at Γ", "per cent of the infrared intensity at Γ, by the Born charges of every cell"], "by_wavenumber_per_cm": {"0 to 50": [1.8, 0.81, 6.0, 0.17, 0.1], "50 to 100": [7.9, 0.461, 14.7, 0.24, 0.7], "100 to 150": [10.1, 0.375, 15.0, 0.25, 1.4], "150 to 200": [8.9, 0.314, 10.7, 0.31, 2.9], "200 to 250": [7.9, 0.244, 7.2, 0.34, 6.3], "250 to 300": [6.5, 0.248, 5.7, 0.32, 10.2], "300 to 350": [7.1, 0.288, 6.8, 0.34, 16.6], "350 to 400": [7.2, 0.307, 6.9, 0.34, 14.9], "400 to 450": [7.1, 0.309, 6.4, 0.34, 12.4], "450 to 500": [7.2, 0.297, 5.7, 0.32, 9.7], "500 to 550": [6.8, 0.294, 4.9, 0.31, 8.2], "550 to 600": [6.1, 0.281, 3.8, 0.29, 6.5], "600 to 650": [4.4, 0.269, 2.4, 0.27, 4.2], "650 to 700": [3.0, 0.264, 1.5, 0.26, 1.9], "700 to 750": [3.5, 0.258, 1.5, 0.23, 1.6], "750 to 800": [3.0, 0.149, 0.6, 0.15, 1.1], "800 to 850": [1.3, 0.058, 0.1, 0.06, 0.8], "850 to 900": [0.2, 0.074, 0.0, 0.03, 0.4]}}, "dielectric_response": {"method": "Perturbation theory in r²SCAN+rVV10 by our DFT code, on a shifted 2×2×2 mesh, with the ions' part from the harmonic modes at Γ. One soft mode can dominate that part in a cell, so these are medians over every cell.", "known_error": "These weren't themselves checked against measurements. In 356 oxide cells both constants were a median 2% above those of a method in VASP, whose static constant erred by about 25% against measured oxides. That one was 1.6 to 1.8 times too high for five of nine films with much La or Zr, and only 0.4 to 0.6 of the four highest measured constants, those of Nb₂O₅, SrTa₂O₆, LaLuO₃ and a bismuth borate.", "electronic_dielectric_constant": 4.23, "static_dielectric_constant": 19.1, "mean_born_charges_e": {"Hf": 4.97, "Mg": 2.18, "O": -2.47}}, "notes_on_the_results": {"remarks": ["2 of the 6 melts showed Bragg peaks at first, and ended amorphous only when cooled again, faster."]}, "run_times": ["r²SCAN+rVV10 relaxation, perturbation theory with a field and Allen–Feldman sums in our DFT code, 6 runs (98 to 101 atoms): 581 to 910 s each on 16 vCPUs (AMD EPYC)."]}